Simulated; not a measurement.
{"formula": "Ba2Pt5Ga4", "space_group": "Fmmm", "property": "relaxed structure and formation energy", "method": {"name": "r²SCAN", "program": "our DFT code", "known_error": "On alloys and other crystals with few anions or none in our tests, it missed measured formation enthalpies by 0.05 eV per atom and volumes by 1.5% on average. Its competing phases and elements may have used any of our builds. Put on one zero, their energies agreed within 0.13 meV per atom in nine of ten, but about one magnetic run in fifty ended in another state."}, "notes": ["A learned potential took the relaxation's first steps, and DFT finished it. No distortion of lower symmetry was looked for, except any that an order of spins or orbitals brings, so the crystal may be unstable against one.", "The values with spin–orbit coupling rest on a further run, with no atom moved. All the others leave it out. In our tests on six compounds, our DFT code and VASP differed by 0.01 eV per atom on average in the coupling's effect on the formation energy.", "The hull is built from a list of measured and predicted phases of these elements, in the same method. Most of those were relaxed by a learned potential and then loosely by DFT, which in a few left the potential's cell as it was.", "In our tests the cohesive energies of 22 transition metals missed by 0.4 eV per atom on average, and a compound carries its elements' errors in proportion.", "The states at the Fermi level are averaged over about 0.1 eV.", "A label such as Pt1 counts that element's sites, in the structure's order.", "The formation energy is relative to bcc Ba, fcc Pt and α-Ga.", "Our list of phases has no other structure of this formula, so none was compared."], "structure": {"cell": {"a": 5.769, "b": 10.268, "c": 15.328}, "sites": [["Ba", "8i", 0, 0, 0.368], ["Pt", "4a", 0, 0, 0], ["Pt", "8e", 0.25, 0.25, 0], ["Pt", "8f", 0.25, 0.25, 0.25], ["Ga", "16m", 0, 0.1655, 0.1266]], "relaxed_in": "r²SCAN", "before_relaxation": {"source": "a calculated one from the Alexandria database", "space_group": "Fmmm", "cell": {"a": 5.809, "b": 10.313, "c": 15.539}, "sites": [["Ba", "8i", 0, 0, 0.3683], ["Pt", "4a", 0, 0, 0], ["Pt", "8e", 0.25, 0.25, 0], ["Pt", "8f", 0.25, 0.25, 0.25], ["Ga", "16m", 0, 0.1639, 0.1272]]}}, "values": {"formation_energy_eV_per_atom": -0.881, "energy_above_hull_meV_per_atom": 25, "cohesive_energy_eV_per_atom": 4.87, "band_gap_eV": 0.0, "states_at_fermi_level_per_eV_per_atom": 0.32, "unenhanced_sommerfeld_coefficient_mJ_per_K2_per_mol_of_atoms": 0.75, "density_g_per_cm3": 11.19, "volume_Å3_per_atom": 20.63, "magnetic_order": "none", "formation_energy_with_spin_orbit_eV_per_atom": -0.85, "band_gap_with_spin_orbit_eV": 0.0, "states_at_fermi_level_with_spin_orbit_per_eV_per_atom": 0.36, "dimensions_of_bonding": 3, "is_polar": false, "nearest_neighbours_Å": {"Pt–Ga": 2.53, "Ba–Ga": 3.35}, "neighbours": {"Ba": "8 Ga (4 at 3.35, 2 at 3.44 and 2 at 4.07 Å), 10 Pt (4 at 3.46, 2 at 3.52 and 4 at 3.57 Å) and 1 Ba at 4.04 Å", "Pt1": "4 Ga at 2.58 Å, 4 Pt at 2.94 Å and 4 Ba at 3.52 Å [distorted icosahedron]", "Pt2": "4 Ga at 2.57 Å, 4 Pt (2 at 2.88 and 2 at 2.94 Å) and 4 Ba at 3.57 Å", "Pt3": "4 Ga at 2.53 Å, 2 Pt at 2.88 Å and 4 Ba at 3.46 Å", "Ga": "5 Pt (2 at 2.53, 2 at 2.57 and 1 at 2.58 Å), 4 Ba (2 at 3.35, 1 at 3.44 and 1 at 4.07 Å) and 4 Ga (2 at 3.37, 1 at 3.40 and 1 at 3.88 Å)"}, "lowest_mixture_of_other_formulas": [{"formula": "BaPt3Ga2", "space_group": "P6/mmm", "share_of_atoms": 0.545, "formation_energy_eV_per_atom": -0.895, "structure_is_from": "OQMD"}, {"formula": "BaPt2Ga2", "space_group": "P2_1/c", "share_of_atoms": 0.455, "formation_energy_eV_per_atom": -0.92, "structure_is_from": "the Materials Project"}], "energy_above_that_mixture_meV_per_atom": 25}, "notes_on_the_results": {"notes": ["The relaxed crystal is itself among the listed phases, one from Alexandria.", "No lower state came from starting with parallel spins."]}, "run_times": {"relaxation_and_ground_state": ["The learned potential PET-MAD, first guess at the structure, which DFT may not use (11 atoms): 15 s on 4 vCPUs (AMD EPYC).", "Our DFT code, r²SCAN single point, 4 runs (11 atoms): from 11 s (144 k-points, light settings) to 22 s (144 k-points, spin-polarised, light settings) on 4 vCPUs (AMD EPYC), summing to 66 s.", "Our DFT code, r²SCAN single point (11 atoms, 480 k-points): 13 s on 16 vCPUs (AMD EPYC).", "Our DFT code, r²SCAN relaxation, 2 runs (11 atoms): 13 s (192 k-points, 5 steps) and 20 s (480 k-points, 4 steps) on 16 vCPUs (AMD EPYC).", "Our DFT code, r²SCAN single point with band energies (11 atoms, 240 k-points, bands at 195 k-points): 18 s on 16 vCPUs (AMD EPYC).", "Our DFT code, r²SCAN single point with density of states (11 atoms, 5×5×5 k-mesh, 10×10×10 k-mesh for the density of states): 12 s on 16 vCPUs (AMD EPYC).", "Our DFT code, r²SCAN+SOC single point with density of states (11 atoms, 5×5×5 k-mesh, 10×10×10 k-mesh for the density of states): 52 s on 16 vCPUs (AMD EPYC).", "Together these used 40 vCPU-minutes."]}}